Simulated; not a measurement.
{"formula": "Sc2Co2Sn", "space_group": "C2/c", "property": "electric field gradients and quadrupole couplings", "method": {"name": "r²SCAN", "program": "dft", "known_error": "In our tests on 74 crystals, none a known magnet or with a U, 83 quadrupole couplings lay typically 10% from the measured ones, but small ones can be far off, and in four salts with nearly degenerate d orbitals Fe's Mössbauer splittings were mostly 1.6 to 3 times too large."}, "notes": ["The gradients are for atoms at rest. Vzz is the tensor's principal value of largest size. A coupling is the size of eQVzz/h, for the isotope's tabulated quadrupole moment Q (Stone, IAEA, INDC(NDS)-0833, 2021).", "Spin–orbit coupling is left out, which can move the gradients at and beside Sn. In our tests it moved some heavy elements' by next to nothing, and Bi's in Bi₂Se₃ by over half.", "The gradients are those of the magnetic state, whose order, uneven filling of the orbitals or slight distortion can give a site a gradient or an asymmetry that the structure's symmetry forbids. Where it makes a site's atoms differ, the largest is given. An NQR line leaves out the hyperfine field of that order, which would split it.", "The remaining notes are on the crystal's structure and ground state.", "r²SCAN puts the magnetic metals Cr, Fe and Co too low in energy beside many of their compounds, so one that has been made can seem unstable, most of all where that element is among its competing phases.", "r²SCAN can give a metal moments that are too large, or that the real one lacks, and can choose the wrong order."], "caution": "Some of these results are doubtful; see the notes after them.", "structure": {"cell": {"a": 9.232, "b": 5.151, "c": 7.561, "beta": 105.77}, "sites": [["Sc", "8f", 0.1498, 0.1589, 0.1486], ["Co", "8f", 0.1467, 0.3491, 0.5024], ["Sn", "4e", 0, 0.6685, 0.25]], "relaxed_in": "r²SCAN", "starting_structure": "a calculated one from the Alexandria database"}, "values": {"sites": {"Sc": {"Vzz_1e21_V_per_m2": 2.05, "asymmetry": 0.81, "Vzz_axis": "at 52° to its shortest bond (to Co)", "isotope": "45Sc", "quadrupole_coupling_size_MHz": 10.9, "highest_NQR_line_MHz": 2.17}, "Co": {"Vzz_1e21_V_per_m2": 2.55, "asymmetry": 0.89, "isotope": "59Co", "quadrupole_coupling_size_MHz": 25.9, "highest_NQR_line_MHz": 5.08}, "Sn": {"Vzz_1e21_V_per_m2": -10.5, "asymmetry": 0.24}}}, "ground_state": {"method": "r²SCAN", "program": "dft", "energy_above_hull_meV_per_atom": 94, "magnetic_order": "antiferromagnetic"}, "notes_on_the_results": {"notes": ["At Co and Sn, a coarser mesh of k-points may change the gradient by up to a quarter, or by 0.04 × 10²¹ V/m² where it is small.", "Where the asymmetry is near 1, Vzz's sign and axis say little."]}, "run_times": {"this_property": ["r²SCAN single point with electric field gradients, 2 runs (10 atoms, spin-polarised): 5.2 min (1,183 k-points) and 11 min (2,304 k-points) on 16 vCPUs (Intel Xeon)."]}}